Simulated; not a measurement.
{"formula": "WMo5", "space_group": "C2/m", "property": "plasma frequency and Fermi velocity", "method": {"name": "r²SCAN", "program": "The DFT code and BoltzTraP2 26.3.1", "known_error": "In our tests on 28 metals, its plasma frequencies missed the measured ones by 13% in the median and were mostly too high, most of all in the magnets Fe and FeSn, at 1.7 and 2.6 times the measured."}, "notes": ["BoltzTraP2 interpolated the bands from 13720 irreducible k-points. The sums over the Fermi surface are at 300 K, without spin–orbit coupling. The plasma frequency is Drude's, unscreened. All electrons are taken to have one mean free path λ, which isn't calculated. Correlations that make electrons heavier are left out."], "values": {"plasma_frequency_eV": 7.95, "rms_fermi_velocity_1e5_m_per_s": 8.58, "resistivity_times_mean_free_path_1e-16_ohm_m2": 7.02, "lowest_plasma_frequency_eV": 7.92, "highest_plasma_frequency_eV": 7.98, "resistivity_times_mean_free_path_along_best_axis_1e-16_ohm_m2": 6.88, "resistivity_times_mean_free_path_along_worst_axis_1e-16_ohm_m2": 7.12}, "structure": {"cell": {"a": 9.462, "b": 4.457, "c": 5.473, "beta": 125.34}, "sites": [["W", "2a", 0, 0, 0], ["Mo", "2c", 0, 0, 0.5], ["Mo", "4i", 0.333, 0, -0.0001], ["Mo", "4i", 0.3336, 0, 0.5014]], "relaxed_in": "r²SCAN", "starting_structure": "a calculated one from the Alexandria database"}, "ground_state": {"method": "r²SCAN", "program": "dft", "energy_above_hull_meV_per_atom": 3, "magnetic_order": "none"}, "notes_on_the_results": {"notes": ["The plasma frequency is 7.98 eV at 10° from c, 7.94 at 10° from the normal to the bc plane and 7.92 along b, with a root mean square of 7.95. On their own k-mesh, these sums have 0.51 states per eV and atom at the Fermi level.", "The resistivity times λ is 6.88 × 10⁻¹⁶ Ω m² at 4° from c, 7.07 at 4° from the normal to the bc plane and 7.12 along b, with a harmonic mean of 7.02."]}, "run_times": {"this_property": ["r²SCAN single point with band energies, 18 runs (6 atoms, 525 k-points): from 7 s (bands at 320 k-points) to 21 s (bands at 1,494 k-points) on 16 vCPUs (AMD EPYC), summing to 4.2 min.", "BoltzTraP2, band interpolation and Boltzmann transport, 3 runs (6 atoms, 7 bands): from 13 s (241 irreducible k-points) to 19 s (1,598 irreducible k-points) on 4 vCPUs (AMD EPYC), summing to 46 s.", "BoltzTraP2, band interpolation and Boltzmann transport, 2 runs (6 atoms, 7 bands): 55 s (4,480 irreducible k-points) and 6.9 min (13,720 irreducible k-points) on 32 vCPUs.", "Together these used 5.3 vCPU-hours."]}}